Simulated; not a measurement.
{"formula": "Sr5Bi2O2", "space_group": "P4/mmm", "property": "surface energy and band edges", "of": {"face": "(1 0 0)", "terminations": ["Sr3O2, with Sr2Bi2 at 2.53 Å beneath it as cut", "Sr2Bi2, with Sr3O2 at 2.53 Å beneath it as cut"]}, "method": {"name": "r²SCAN+rVV10 on a slab", "program": "dft"}, "notes": ["The cut breaks 11.8 Sr–Bi (3.36 to 3.77 Å) and 3.9 Sr–O (2.56 Å) bonds per nm², for the two new faces together.", "The slab's two sides differ, so its energy and stress are their means, and any pair of numbers is in the order of the terminations.", "The slab is bare and stoichiometric. A learned potential (PET-OMat) chose its cut.", "The values leave out spin–orbit coupling.", "The remaining notes are on the crystal's structure and ground state.", "The ground state's two gaps alone don't show whether spin–orbit coupling has inverted the bands.", "Without spin–orbit coupling, the gap in r²SCAN+rVV10 of a compound of Pb, Bi or Po can be far wider than the real one, as it is in PbTe and Bi₂Te₃.", "With spin–orbit coupling a gap in r²SCAN+rVV10 is usually too narrow, unless the bands are inverted, so it needn't be nearer the real one than the gap without."], "caution": "Some of these results are doubtful; see the notes after them.", "structure": {"cell": {"a": 5.063, "c": 10.015}, "sites": [["Sr", "1a", 0, 0, 0], ["Sr", "4i", 0, 0.5, 0.2794], ["Bi", "1c", 0.5, 0.5, 0], ["Bi", "1d", 0.5, 0.5, 0.5], ["O", "2g", 0, 0, 0.2404]], "relaxed_in": "r²SCAN+rVV10", "starting_structure": "a calculated one from the Alexandria database", "slab": {"atoms": 36, "thickness_A": 20.3, "surface_cell": {"a": 5.06, "b": 10.02, "gamma": 90.0}}}, "values": {"mean_surface_energy_J_per_m2": null, "ionisation_energy_eV": null, "electron_affinity_eV": null}, "ground_state": {"method": "r²SCAN+rVV10", "program": "dft", "energy_above_hull_meV_per_atom": 61, "magnetic_order": "none"}, "notes_on_the_results": {"notes": ["As cut, the slab seems to have an electric field inside, from a polar cut or from charge that passes between its sides, and it wasn't relaxed. Another termination of this face needn't have one. Such a field tilts a slab's levels, and makes its energy depend on its thickness. So its figures are unreliable, and none is given as a value."], "on_the_method": {"known_error": "None applies, since it gives no value."}}, "run_times": {"this_property": ["The learned potential PET-OMat, first guess at the structure, which DFT may not use (9 atoms): 9 s on 4 vCPUs (AMD EPYC).", "The learned potential PET-OMat, screening and relaxations of candidate slabs, 4 runs (at most 128 atoms): from 37 s (1 face) to 6.3 min (12 faces) on 16 vCPUs (AMD EPYC), summing to 8.3 min.", "r²SCAN+rVV10 single point, 14 runs: from 11 s (9 atoms, 836 k-points) to 2.0 min (45 atoms, 44 k-points, cell with vacuum) on 16 vCPUs, summing to 10 min.", "r²SCAN+rVV10 single point, 3 runs: from 13 s (9 atoms, 126 k-points) to 28 s (18 atoms, 4×4×4 k-mesh) on 4 vCPUs, summing to 54 s.", "r²SCAN+rVV10 single point, 6 runs: from 14 s (9 atoms, 120 k-points) to 2.8 min (54 atoms, 6 k-points, cell with vacuum) on 4 vCPUs, summing to 6.6 min.", "r²SCAN+rVV10 single point (18 atoms, 72 k-points): 11 s on 16 vCPUs (AMD EPYC).", "r²SCAN+rVV10 relaxation in a fixed cell, 2 runs (54 atoms, 6 k-points, cell with vacuum): 46 s (5 steps) and 66 s (6 steps) on 16 vCPUs (AMD EPYC).", "r²SCAN+rVV10 relaxation in a fixed cell, 4 runs (cell with vacuum): from 37 s (36 atoms, 16 k-points, 4 steps) to 1.9 min (90 atoms, 6 k-points, 7 steps) on 16 vCPUs (AMD EPYC), summing to 5.0 min.", "r²SCAN+rVV10 single point with band energies, 3 runs (cell with vacuum): from 45 s (54 atoms, 16 k-points, bands at 10 k-points) to 2.8 min (90 atoms, 6 k-points, bands at 12 k-points) on 16 vCPUs (AMD EPYC), summing to 6.2 min.", "r²SCAN+rVV10 single point with band energies (9 atoms, 64 k-points, bands at 1 k-point): 9 s on 4 vCPUs (AMD EPYC).", "HSE06 single point (9 atoms, 64 k-points): 14 s on 16 vCPUs (AMD EPYC).", "HSE06 single point, 3 runs (cell with vacuum): from 1.7 min (36 atoms, 9 k-points) to 3.4 min (54 atoms, 4 k-points) on 16 vCPUs (AMD EPYC), summing to 6.9 min.", "Together these used 11 vCPU-hours.", "These runs were for 6 cuts of its faces together."]}}